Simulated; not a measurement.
{"film": "amorphous ZrSiO₄", "guest": "Mg", "method": "Plane-wave PAW DFT in our DFT code, at Γ, in fixed periodic cells with one added atom of the guest. Many starts were proposed by a learned potential, and r²SCAN found every structure here, with a cutoff of 330 eV, coarse grids and a held total spin. Energies are single points at those structures, with a free spin and the program's search for lower electronic states, in r²SCAN, r²SCAN+rVV10 and PBEsol at 570 eV, and in HSE06 and DD-PBE0 at 510 eV. (The cutoffs are smooth, and the program's warnings quote their upper ends, 10% higher.) Another method may prefer another site, spin or path than r²SCAN's. DD-PBE0 is PBE0 with 1/ε∞ of exact exchange, here 0.3. A full shell with a wide gap was tested for a magnetic state only in r²SCAN. There is no spin–orbit coupling, and no thermal or zero-point term. A cell's highest filled and lowest empty Kohn–Sham levels are given where they lie at the guest, shifted for its images, which can put them outside the gap.", "cells": "The film is modelled by 6 periodic cells, with no surface, which were chosen from 8 for a low energy, a wide gap and few dangling bonds. First the learned potential PET-MAD-S 1.6 quenched them from the melt at a median rate of about 70 K/ps, with springs to keep hot anions from pairing. r²SCAN, in an earlier build of our DFT code, then aged each by keeping whichever of over 100 local disturbances lowered it, and r²SCAN+rVV10 relaxed it to zero stress. This record uses 2 of them.", "check_against_measurements": "We found no measured energy of solution or charge level to check these against. Ten ions' bonds in silica, two silicate glasses and As₂Se₃ were a mean of 3.7% from those in X-ray absorption, and mostly too long, which missed our mark of 3%. The measured ions have compensating charges nearby, which these lack, and six are in a glass of another composition.", "known_errors": "Cells scatter by a median 0.14 eV, and in 10 trials another seed's first search moved the stablest energy by a mean of 0.15 eV (each about 6% of a typical one), and at worst by 0.65 eV. In cells four times as large, 9 energies at charge +1 moved by a mean of 0.02 eV (about 1%), 16 at +2 by 0.10 eV (2%), and 10 at higher charges by 0.25 eV (5%), and at worst by 0.53 eV. About a tenth of charged sites have a potential that is centred away from the guest, and can be further off. VASP's r²SCAN, at the same structures, differed from 21 energies of solution by a mean of 0.04 eV (1.5%). A search twice as hard found a site over 0.1 eV lower for 16 of 81 charges, and ended that much higher for 3. Real films have rarer and deeper sites, and other defects, than a few small cells do, and their density may differ.", "film_alone": {"atoms_in_a_cell": {"O": 72, "Si": 18, "Zr": 18}, "density_g_per_cm3": 3.84, "r²SCAN_permittivity_at_Γ_as_a_median_of_three_cells": {"static": 10.43, "optical": 3.29}, "gap_at_Γ_eV": {"r²SCAN": 4.34, "r²SCAN+rVV10": 4.32, "PBEsol": 3.81, "HSE06": 5.51, "DD-PBE0": 6.78}}, "definitions": "An energy of solution is that of moving one atom from its own crystal (hcp Mg, relaxed in each semilocal method on a dense mesh), or from the vacuum, to the lowest site found in a cell. Any electrons go to or from the middle of that method's gap. A real contact sets another Fermi level, and each eV higher adds the charge × 1 eV, so a negative energy needn't mean that the metal dissolves. A charge is the whole cell's, and needn't be the guest's oxidation state. Its images are corrected by Kumagai and Oba's scheme. Charges from 0 to +2 were tried. A learned potential relaxed over 100 starts in a cell, in its voids and its bonds, and at each charge r²SCAN relaxed the lowest few and some others. In cell 1 r²SCAN also started from low sites found there for Ta, W and Ir. In cell 2 r²SCAN also started from low sites found there for Au, Mn and Ag. The guest replaces no atom, so a slow reaction with the film could end lower. A charge has values only if r²SCAN leaves no loose electron, hole or spin in the film in at least half of the cells, though the film's own bonds may take up or give a pair of electrons. A level under 0 or over the gap lies in a band. Two of the film's atoms count as bonded up to 0.33 Å over their covalent radii's sum, unless both are Si, Ge, B or P and they share two or more N, O or C neighbours. A bond is listed as broken or made only if their distance also changes by over 0.5 Å, and a metal's contacts with metals, Si or Ge aren't listed.", "stablest_charge_at_mid-gap": {"r²SCAN": "+2", "r²SCAN+rVV10": "+2", "PBEsol": "+2", "HSE06": "+2", "DD-PBE0": "+2"}, "methods_agree_on": {"the_sign_from_its_crystal": true, "the_sign_from_the_free_atom": true}, "charges_with_no_value": {"0": "In r²SCAN an electron lies in the film, away from the guest, in most or all of the cells.", "+1": "In r²SCAN an electron lies in the film, away from the guest, in most or all of the cells."}, "run_times": ["the guest's starting places, by geometry alone, 2 runs: 18 s each on 4 vCPUs (Intel Xeon).", "relaxations with a learned potential, and not DFT, 12 runs (109 atoms): 8 to 21 s each on one shared H100.", "relaxations at each charge, in r²SCAN at the searches' cutoff, in our DFT code, 2 runs (109 atoms): 756 to 1,761 s each on 8 vCPUs (Intel Xeon).", "relaxations at each charge, in r²SCAN at the searches' cutoff, in our DFT code, 2 runs (109 atoms): 186 to 266 s each on 4 vCPUs (AMD EPYC 9755).", "single points in r²SCAN, then r²SCAN+rVV10, then PBEsol, with the search for lower states, in our DFT code, 4 runs (108 to 109 atoms): 109 to 249 s each on 8 vCPUs (AMD EPYC, AMD EPYC 9755, Intel Xeon).", "single points in HSE06, then DD-PBE0, with the search for lower states, in our DFT code, 2 runs (108 atoms): 16 to 18 s each on one H200.", "relaxations of the film with the guest taken out, in r²SCAN at the searches' cutoff, in our DFT code, 2 runs (108 atoms): 102 to 113 s each on 4 vCPUs (AMD EPYC, AMD EPYC 9755).", "single points in HSE06, then DD-PBE0, with the search for lower states, in our DFT code, 2 runs (109 atoms): 15 to 17 s each on one H100.", "single points in r²SCAN, with the search for lower states, in our DFT code (108 atoms): 69 s on 8 vCPUs (AMD EPYC 9755).", "the free atom in r²SCAN, in our DFT code (1 atoms): 39 s on 8 vCPUs (AMD EPYC).", "the free atom in r²SCAN+rVV10, in our DFT code (1 atoms): 51 s on 8 vCPUs (AMD EPYC).", "the free atom in PBEsol, in our DFT code (1 atoms): 7 s on 8 vCPUs (AMD EPYC).", "the free atom in HSE06, in our DFT code (1 atoms): 27 s on 8 vCPUs (AMD EPYC).", "the free atom in DD-PBE0, in our DFT code (1 atoms): 26 s on 8 vCPUs (AMD EPYC).", "the guest's own crystal, relaxed in r²SCAN, in our DFT code (2 atoms): 18 s on 8 vCPUs (AMD EPYC).", "the guest's own crystal, relaxed in r²SCAN+rVV10, in our DFT code (2 atoms): 13 s on 8 vCPUs (AMD EPYC).", "the guest's own crystal, relaxed in PBEsol, in our DFT code (2 atoms): 9 s on 8 vCPUs (AMD EPYC)."]}